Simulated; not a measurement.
{"formula": "GaTeSe2", "space_group": "P1", "property": "Bader charges", "method": {"name": "r²SCAN+rVV10, with Bader's analysis of the density", "program": "our DFT code", "known_error": "In our tests on over 100 crystals, our DFT code's and VASP's mean charges of an element differed by 0.01 e in the median, and by about 0.3 e at most, in perchlorates, where our DFT code's match a calculation with all the electrons."}, "notes": ["Sites are numbered by element in the order of the structure's list, and are given only where an element's atoms differ by 0.05 e or more.", "A Bader charge is not an oxidation state: in a salt it's usually smaller, and in an alloy it also counts how the atoms share the space.", "Our own script averages the atoms' charges, and gives any maximum of the density on a bond between two like atoms of a non-metal or metalloid to those atoms.", "The values leave out spin–orbit coupling.", "The remaining notes are on the crystal's structure and ground state.", "Without spin–orbit coupling, a narrow gap in r²SCAN+rVV10 of a compound of Sb, Te, Hg or Tl can be too wide as well as too narrow."], "values": {"mean_charges_e": {"Ga": 1.01, "Te": 0.21, "Se": -0.61}, "charges_of_unlike_sites_e": {"Ga1": 1.05, "Ga2": 0.97, "Te1": 0.36, "Te2": 0.07, "Se1": -0.61, "Se2": -0.67, "Se3": -0.72, "Se4": -0.46}, "mean_basin_volumes_Å3": {"Ga": 14.7, "Te": 36.7, "Se": 33.6}}, "structure": {"cell": {"a": 6.495, "b": 6.605, "c": 6.976, "alpha": 67.19, "beta": 74.58, "gamma": 60.29}, "sites": [["Ga", "1a", 0, 0, 0], ["Ga", "1a", 0.359, 0.3657, -0.006], ["Te", "1a", 0.1761, 0.3627, 0.5612], ["Te", "1a", 0.363, 0.6679, 0.5869], ["Se", "1a", -0.0013, 0.6012, 0.1752], ["Se", "1a", 0.3794, 0.0084, 0.9531], ["Se", "1a", 0.6854, 0.3007, 0.1341], ["Se", "1a", 0.9652, 0.032, 0.641]], "relaxed_in": "r²SCAN+rVV10", "starting_structure": "a calculated one from the Alexandria database"}, "ground_state": {"method": "r²SCAN+rVV10", "program": "our DFT code", "energy_above_hull_meV_per_atom": 99, "magnetic_order": "none"}, "run_times": {"this_property": ["Our DFT code, r²SCAN+rVV10 single point with Bader charges (8 atoms, 180 k-points): 20 s on 16 vCPUs (Intel Xeon)."]}}